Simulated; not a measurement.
{"formula": "Ta2Ir2SnGe", "space_group": "Pm", "property": "Mössbauer parameters", "of": {"nucleus": "193Ir"}, "method": {"name": "r²SCAN", "program": "dft", "known_error": "These runs use's own PAW data, which differ from the ground state's."}, "notes": ["Spin–orbit coupling is left out, which can move the gradients at and beside Ta, Ir and Sn. In our tests it moved some heavy elements' by next to nothing, and Bi's in Bi₂Se₃ by over half.", "Where the asymmetry is near 1, the signs and Vzz's axis say little.", "The remaining notes are on the crystal's structure and ground state.", "In an intermetallic compound, boride, carbide or silicide of a transition metal, the gap in r²SCAN can be too wide as well as too narrow."], "values": {"sites": {"Ir1": {"isomer_shift_mm_per_s": 1.28, "quadrupole_splitting_mm_per_s": -0.22, "Vzz_1e21_V_per_m2": -1.42, "asymmetry": 0.04, "Vzz_axis": "along its bonds to Ge and Ta"}, "Ir2": {"isomer_shift_mm_per_s": 1.12, "quadrupole_splitting_mm_per_s": 0.35, "Vzz_1e21_V_per_m2": 2.25, "asymmetry": 0.24, "Vzz_axis": "along its bonds to Sn and Ta"}, "Ir3": {"isomer_shift_mm_per_s": 1.24, "quadrupole_splitting_mm_per_s": -0.16, "Vzz_1e21_V_per_m2": -0.91, "asymmetry": 0.93, "Vzz_axis": "along b"}, "Ir4": {"isomer_shift_mm_per_s": 1.27, "quadrupole_splitting_mm_per_s": -0.1, "Vzz_1e21_V_per_m2": -0.66, "asymmetry": 0.12, "Vzz_axis": "at 59° to its shortest bond (to Ta)"}, "Ir5": {"isomer_shift_mm_per_s": 1.18, "quadrupole_splitting_mm_per_s": 0.34, "Vzz_1e21_V_per_m2": 2.14, "asymmetry": 0.36, "Vzz_axis": "along c (along its bonds to Ge and Ta)"}, "Ir6": {"isomer_shift_mm_per_s": 1.3, "quadrupole_splitting_mm_per_s": 0.14, "Vzz_1e21_V_per_m2": 0.88, "asymmetry": 0.52, "Vzz_axis": "at 64° to its shortest bond (to Ta)"}, "Ir7": {"isomer_shift_mm_per_s": 1.21, "quadrupole_splitting_mm_per_s": -0.46, "Vzz_1e21_V_per_m2": -2.75, "asymmetry": 0.71, "Vzz_axis": "at 15° to its shortest bond (to Ge)"}, "Ir8": {"isomer_shift_mm_per_s": 1.2, "quadrupole_splitting_mm_per_s": -0.37, "Vzz_1e21_V_per_m2": -2.36, "asymmetry": 0.15, "Vzz_axis": "along a (along its bonds to Ge and Ta)"}}, "mean_isomer_shift_mm_per_s": 1.23}, "structure": {"cell": {"a": 10.549, "b": 4.305, "c": 10.559, "beta": 109.48}, "sites": [["Ta", "1a", 0, 0, 0], ["Ta", "1a", 0.2444, 0, 0.7519], ["Ta", "1a", 0.4943, 0, 0.4901], ["Ta", "1a", 0.7496, 0, 0.2475], ["Ta", "1b", 0.1217, 0.5, 0.367], ["Ta", "1b", 0.3703, 0.5, 0.1227], ["Ta", "1b", 0.6263, 0.5, 0.8763], ["Ta", "1b", 0.8696, 0.5, 0.6219], ["Ir", "1a", 0.2437, 0, 0.9993], ["Ir", "1a", 0.4975, 0, 0.7479], ["Ir", "1a", 0.7407, 0, 0.4913], ["Ir", "1a", 0.9994, 0, 0.2437], ["Ir", "1b", 0.12, 0.5, 0.6289], ["Ir", "1b", 0.3699, 0.5, 0.3648], ["Ir", "1b", 0.6289, 0.5, 0.128], ["Ir", "1b", 0.8779, 0.5, 0.878], ["Sn", "1a", 0.4977, 0, 0.9995], ["Sn", "1a", 0.7479, 0, 0.7471], ["Sn", "1a", 0.9969, 0, 0.4966], ["Sn", "1b", 0.3704, 0.5, 0.6206], ["Ge", "1a", 0.2468, 0, 0.2459], ["Ge", "1b", 0.1217, 0.5, 0.8748], ["Ge", "1b", 0.6213, 0.5, 0.3702], ["Ge", "1b", 0.8742, 0.5, 0.123]], "relaxed_in": "r²SCAN", "starting_structure": "a calculated one from the Open Quantum Materials Database"}, "ground_state": {"method": "r²SCAN", "program": "dft", "energy_above_hull_meV_per_atom": 17, "magnetic_order": "none"}, "notes_on_the_results": {"notes": ["The parameters are for atoms at rest. Velocities are for the γ ray of 73 keV. The splitting has the sign of eQVzz, for the ground level's tabulated quadrupole moment Q of +751 mb (Stone, IAEA, INDC(NDS)-0833, 2021). A site's number counts its element's sites in the structure's order.", "By Löwdin's projections in the DFT code, Ir2's d orbitals hold 8.03 electrons, and dxy + dx²−y² − (dxz + dyz)/2 − dz² is 0.00, with z along the axis of Vzz; Ir7's d orbitals hold 7.98 electrons, and dxy + dx²−y² − (dxz + dyz)/2 − dz² is 0.00, with z along the axis of Vzz; Ir8's d orbitals hold 7.98 electrons, and dxy + dx²−y² − (dxz + dyz)/2 − dz² is 0.00, with z along the axis of Vzz. These counts move charge from anions to cations, so they compare only between sites with like neighbours, and to about 0.03 electron. A positive imbalance makes Vzz more positive, but uneven p orbitals, which aren't counted, often outweigh it.", "The isomer shift is against Ir metal, from the density at the nucleus by a straight line that is fitted to the measured shifts of 7 sites. So few sites make the known error itself unsure, and five of them are complex ions, which we calculated in salts of our own choice."]}, "run_times": {"this_property": ["r²SCAN single point with electric field gradients (24 atoms, 84 k-points): 1.8 min on 4 vCPUs (Intel Xeon).", "r²SCAN single point (24 atoms, 84 k-points): 73 s on 16 vCPUs (Intel Xeon).", "Together these used 27 vCPU-minutes."]}}